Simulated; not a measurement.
{"formula": "La5AgSe8", "space_group": "I-4", "property": "Raman spectrum", "method": {"name": "harmonic modes at Γ, from force constants by displacements in r²SCAN+rVV10, and Born charges and Raman tensors by perturbation theory in r²SCAN, with Placzek's formula for a powder's areas at 532 nm and 300 K, off resonance", "program": "The DFT code, with our own scripts for the modes, their symmetries and their areas", "known_error": "In our tests on 40 insulators, half of 110 measured Raman lines were met within 1.4%, and nine in ten within 7%; the line of largest area was the one that is measured strongest in 8 of 10 crystals (whose spectra we took from memory), and no efficiency was set against a measured one."}, "notes": ["Strongest means of largest area. Widths aren't calculated, and a narrow line may stand taller.", "Only a few kinds of bond are examined in naming a mode's motion, so it may also stretch others.", "Stability away from Γ wasn't calculated.", "The remaining notes are on the crystal's structure and ground state.", "r²SCAN+rVV10 puts Cu's and Ag's filled d levels too high, so such a compound's gap is typically 0.6 to 1.1 eV too narrow, and can close."], "caution": "Some of these results are doubtful; see the notes after them.", "values": {"lines_allowed_by_symmetry": 29, "strongest_line_cm-1": 151, "strongest_line_percent_of_area": 15, "strongest_line_efficiency_1e-9_per_cm_per_sr": 400, "total_efficiency_1e-9_per_cm_per_sr": 2700, "lines": [{"frequency_cm-1": 11, "symmetry": "B", "area_percent_of_strongest": null, "kinetic_energy_and_motion": "Ag 91%; stretches Ag–Se"}, {"frequency_cm-1": 40, "symmetry": "E", "area_percent_of_strongest": null, "kinetic_energy_and_motion": "Ag 89%; stretches Ag–Se"}, {"frequency_cm-1": 71, "symmetry": "A", "area_percent_of_strongest": 16, "kinetic_energy_and_motion": "La 67%, Se 33%"}, {"frequency_cm-1": 74, "symmetry": "B", "area_percent_of_strongest": 7, "kinetic_energy_and_motion": "La 51%, Se 49%"}, {"frequency_cm-1": 76, "symmetry": "E", "area_percent_of_strongest": 84, "kinetic_energy_and_motion": "Se 71%, La 26%"}, {"frequency_cm-1": 76, "symmetry": "A", "area_percent_of_strongest": 7, "kinetic_energy_and_motion": "La 79%, Se 21%"}, {"frequency_cm-1": 83, "symmetry": "E", "area_percent_of_strongest": 17, "kinetic_energy_and_motion": "La 65%, Se 35%"}, {"frequency_cm-1": 88, "symmetry": "B", "area_percent_of_strongest": 3, "kinetic_energy_and_motion": "Se 55%, La 45%"}, {"frequency_cm-1": 96, "symmetry": "B", "area_percent_of_strongest": 6, "kinetic_energy_and_motion": "La 90%"}, {"frequency_cm-1": 100, "symmetry": "E", "area_percent_of_strongest": 8, "kinetic_energy_and_motion": "Se 59%, La 41%"}, {"frequency_cm-1": 105, "symmetry": "A", "area_percent_of_strongest": 65, "kinetic_energy_and_motion": "Se 58%, La 42%"}, {"frequency_cm-1": 109, "symmetry": "E", "area_percent_of_strongest": 12, "kinetic_energy_and_motion": "Se 64%, La 36%"}, {"frequency_cm-1": 113, "symmetry": "A", "area_percent_of_strongest": 41, "kinetic_energy_and_motion": "Se 82%, La 18%"}, {"frequency_cm-1": 114, "symmetry": "B", "area_percent_of_strongest": 9, "kinetic_energy_and_motion": "La 56%, Se 44%"}, {"frequency_cm-1": 123, "symmetry": "A", "area_percent_of_strongest": 73, "kinetic_energy_and_motion": "Se 72%, La 28%"}, {"frequency_cm-1": 131, "symmetry": "E", "area_percent_of_strongest": 15, "kinetic_energy_and_motion": "Se 61%, La 38%; stretches La–Se"}, {"frequency_cm-1": 138, "symmetry": "B", "area_percent_of_strongest": 22, "kinetic_energy_and_motion": "Se 70%, La 30%; stretches La–Se"}, {"frequency_cm-1": 144, "symmetry": "E", "area_percent_of_strongest": 29, "kinetic_energy_and_motion": "Se 64%, La 36%; stretches La–Se"}, {"frequency_cm-1": 149, "symmetry": "B", "area_percent_of_strongest": 1, "kinetic_energy_and_motion": "Se 95%; stretches La–Se"}, {"frequency_cm-1": 150, "symmetry": "E", "area_percent_of_strongest": 29, "kinetic_energy_and_motion": "Se 67%, La 33%; stretches La–Se"}, {"frequency_cm-1": 151, "symmetry": "A", "area_percent_of_strongest": 100, "kinetic_energy_and_motion": "Se 78%, La 22%; stretches La–Se"}, {"frequency_cm-1": 153, "symmetry": "B", "area_percent_of_strongest": 9, "kinetic_energy_and_motion": "La 57%, Se 43%; stretches La–Se"}, {"frequency_cm-1": 158, "symmetry": "B", "area_percent_of_strongest": 6, "kinetic_energy_and_motion": "Se 89%; stretches La–Se"}, {"frequency_cm-1": 160, "symmetry": "E", "area_percent_of_strongest": 10, "kinetic_energy_and_motion": "La 63%, Se 37%; stretches La–Se"}, {"frequency_cm-1": 161, "symmetry": "A", "area_percent_of_strongest": 19, "kinetic_energy_and_motion": "Se 67%, La 33%; stretches La–Se"}, {"frequency_cm-1": 163, "symmetry": "A", "area_percent_of_strongest": 48, "kinetic_energy_and_motion": "Se 90%; stretches La–Se"}, {"frequency_cm-1": 173, "symmetry": "A", "area_percent_of_strongest": 5, "kinetic_energy_and_motion": "Se 99%; stretches La–Se"}, {"frequency_cm-1": 178, "symmetry": "E", "area_percent_of_strongest": "<1", "kinetic_energy_and_motion": "Se 94%; stretches La–Se"}, {"frequency_cm-1": 179, "symmetry": "B", "area_percent_of_strongest": 28, "kinetic_energy_and_motion": "Se 97%; stretches La–Se"}], "optical_modes_by_where_symmetry_allows_them": {"Raman": "9A", "Raman and infrared": "10B + 10E"}, "mean_electronic_permittivity": 8.55}, "structure": {"cell": {"a": 8.982, "c": 9.111}, "sites": [["Ag", "2a", 0, 0, 0], ["La", "2c", 0, 0.5, 0.25], ["La", "8g", 0.1303, 0.251, 0.6317], ["Se", "8g", 0.0684, 0.3176, 0.955], ["Se", "8g", 0.0777, 0.1806, 0.3138]], "relaxed_in": "r²SCAN+rVV10", "starting_structure": "a calculated one from the Materials Project"}, "ground_state": {"method": "r²SCAN+rVV10", "program": "dft", "energy_above_hull_meV_per_atom": 16, "magnetic_order": "none"}, "notes_on_the_results": {"notes": ["Its lines under 50 cm⁻¹ aren't counted among the strongest, in the shares or in the efficiencies. They lie close to the laser's own line, and their areas go nearly as the inverse square of an unsure frequency. As calculated, and in percent of the strongest line above 50 cm⁻¹, those areas are 83 at 11 and 2 at 40 cm⁻¹.", "The line at 76 cm⁻¹ is 84% as strong as the strongest, so a small error could make them change places.", "A spectrum might not resolve the strongest and the line at 149.6 cm⁻¹. As one line, they would have an efficiency of 515 × 10⁻⁹ per cm and steradian, but only vibrations that symmetry makes equal count as one line here.", "In the vibration at 151 cm⁻¹, with the largest move of an atom taken as 0.1 Å, the first-order changes of length include +0.07 to +0.08 Å for Ag–Se (2.95 to 3.36 Å long) and −0.12 to +0.12 Å for La–Se (3.00 to 3.34 Å long, and changing most at 3.03).", "For the three strongest lines above 50 cm⁻¹, the sites with at least 15% of the kinetic energy are: Se1 (39%), Se2 (39%) and La2 (22%) in the A line at 151 cm⁻¹; Se1 (51%), La2 (25%) and Se2 (20%) in the E line at 76 cm⁻¹; Se2 (36%), Se1 (35%) and La2 (28%) in the A line at 123 cm⁻¹. An element's sites are numbered in the structure's order.", "With a least direct gap of only 1.94 eV in r²SCAN+rVV10, the Raman strengths are rough, and in our test a gap of 1.2 eV gave ZnO the wrong strongest line. They grow fast as a gap narrows, so any error in the gap shows in them, and a laser of 2.33 eV that is near the real gap, or above it, gives other strengths, by resonance.", "The lowest frequency is too near zero to tell whether the crystal would distort, since for such a vibration a real one under 20 cm⁻¹ can't be told from an imaginary one.", "The polar mode at 11 cm⁻¹ is so soft that a small error in the forces would move it far.", "Polar modes are given at their transverse frequencies, with only the Raman area that is scattered within about 15 cm⁻¹ of those. Their longitudinal and oblique waves scatter at other frequencies, up to 209 cm⁻¹, and are left out of the lines, the total and the shares."]}, "run_times": {"this_property": ["r²SCAN+rVV10 finite-difference Γ-point phonons with their ground state (14 atoms, 45 k-points): 4.2 min on 16 vCPUs (AMD EPYC).", "r²SCAN DFPT permittivity and Born charges with their ground state (14 atoms, 45 k-points, further k-points of its own for the field's response): 28 s on 16 vCPUs (AMD EPYC).", "r²SCAN DFPT Raman tensors and χ⁽²⁾ with their ground state (14 atoms, 3×3×3 k-mesh, 4×4×4 k-mesh for the density and further k-points of its own for the field's response): 5.2 min on 16 vCPUs (Intel Xeon).", "Together these used 2.6 vCPU-hours."]}}